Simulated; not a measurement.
{"formula": "AgCuVO4", "space_group": "I-4", "property": "relaxed structure and formation energy", "method": {"name": "r²SCAN+U (U = 3 eV on Cu and 1 eV on V)", "program": "dft", "known_error": "On oxides, oxysalts and halides of mono- and divalent Cu in our tests, each left out of the fit of its elements' energies, it missed measured formation enthalpies by 0.02 eV per atom on average. Its competing phases and elements may have used any of our builds. Put on one zero, their energies agreed within 0.13 meV per atom in nine of ten, but about one magnetic run in fifty ended in another state."}, "notes": ["A learned potential took the relaxation's first steps, and DFT finished it. No distortion of lower symmetry was looked for, except any that an order of spins or orbitals brings, so the crystal may be unstable against one.", "The hull is built from a list of measured and predicted phases of these elements, in the same method. Most of those were relaxed by a learned potential and then loosely by DFT, which in a few left the potential's cell as it was.", "The energies of the metals with a U, and of O₂, F₂ and Cl₂, each have a shift that is fitted to measured formation enthalpies.", "The formation energy is relative to fcc Ag, Cu's fitted energy, V's fitted energy and O₂'s fitted energy.", "Its gap is called direct or indirect in the zone of the magnetic cell, which is twice as large as the crystal's primitive cell and folds its bands.", "In our tests on ten oxides and oxychlorides of divalent Cu, the gap in r²SCAN with a U missed measured ones by 0.4 eV on average, and was from 1.0 too narrow to 0.4 too wide.", "r²SCAN+U can choose the wrong magnetic order, or give one to a crystal that really has none.", "Where Cu is beyond divalent, the gap and the moments can be false: r²SCAN with a U gave both to LaCuO₃, whose films are paramagnetic metals (Wang et al., arXiv:2504.07369, 2025)."], "caution": "Some of these results are doubtful; see the notes after them.", "values": {"formation_energy_eV_per_atom": -1.416, "energy_above_hull_meV_per_atom": 62, "band_gap_eV": 0.94, "gap_is_direct": false, "least_direct_gap_eV": 1.16, "density_g_per_cm3": 4.87, "volume_Å3_per_atom": 13.96, "magnetic_order": "antiferromagnetic", "kind_of_order_is_decided_in_this_method": true, "net_moment_μB_per_formula_unit": 0.0, "dimensions_of_bonding": 3, "is_polar": false, "nearest_neighbours_Å": {"V–O": 1.72, "Cu–O": 1.93, "Ag–O": 2.35}, "neighbours": {"Ag": "4 O at 2.35 Å [AgO₄, with angles of 94 and 151°]", "Cu": "4 O at 1.93 Å [CuO₄, with angles of 95 and 145°]", "V": "4 O at 1.72 Å [VO₄ tetrahedron]", "O": "1 V at 1.72 Å, 1 Cu at 1.93 Å (V–O–Cu 122°) and 1 Ag at 2.35 Å"}, "shortest_distances_of_other_pairs_Å": {"Ag–Cu": 3.14, "Ag–V": 3.2, "Cu–V": 3.2}, "lowest_mixture_of_other_formulas": [{"formula": "Cu3V2O8", "space_group": "P2_1/c", "share_of_atoms": 0.619, "formation_energy_eV_per_atom": -1.643, "structure_is_from": "the Materials Project"}, {"formula": "Ag3VO4", "space_group": "C2/c", "share_of_atoms": 0.381, "formation_energy_eV_per_atom": -1.208, "structure_is_from": "the Materials Project"}], "energy_above_that_mixture_meV_per_atom": 62}, "structure": {"cell": {"a": 5.582, "c": 6.273}, "sites": [["Ag", "2a", 0, 0, 0], ["Cu", "2b", 0, 0, 0.5], ["V", "2c", 0, 0.5, 0.25], ["O", "8g", 0.1479, 0.2945, 0.4069]], "relaxed_in": "r²SCAN+U (U = 3 eV on Cu and 1 eV on V)", "before_relaxation": {"source": "a calculated one from the Alexandria database", "space_group": "I-4", "cell": {"a": 5.586, "c": 6.578}, "sites": [["Ag", "2a", 0, 0, 0], ["Cu", "2b", 0, 0, 0.5], ["V", "2c", 0, 0.5, 0.25], ["O", "8g", 0.1535, 0.2922, 0.4032]]}}, "notes_on_the_results": {"notes": ["Through its 4 O, Ag shares corners with 4 Cu and 4 V. Through its 4 O, Cu shares corners with 4 Ag and 4 V. Through its 4 O, V shares corners with 4 Ag and 4 Cu.", "Another structure of this formula, one from the Materials Project in space group Pnma, lies 53 meV per atom below the crystal. That structure has a formation energy of −1.469 eV per atom and 12.0 Å³ per atom, and is listed with 28 atoms in its primitive cell. On its own mesh of k-points, that structure's gap is 1.4 eV in r²SCAN+U (a full calculation may find another magnetic order, and a gap that differs by about 1 eV). The Materials Project or the COD lists a sample in that space group.", "Occupations of the d shells' natural orbitals, out of 1 for each spin, with U = 3 eV on Cu and 1 eV on V: Cu, majority 0.99 × 4, 0.98 and minority 0.99 × 3, 0.98, 0.35; V, 0.36, 0.35, 0.34, 0.31, 0.28 in both spins.", "The electrons with a U may settle in several states, and this is the lowest that a search found in this cell."]}, "run_times": {"relaxation_and_ground_state": ["The learned potential PET-OMat, first guess at the structure, which DFT may not use (7 atoms): 8 s on 4 vCPUs (AMD EPYC).", "r²SCAN+U single point, 12 runs: from 8 s (7 atoms, 192 k-points, light settings) to 35 s (14 atoms, 96 k-points, spin-polarised, light settings) on 4 vCPUs, summing to 3.6 min.", "r²SCAN+U single point, 4 runs (spin-polarised): from 13 s (14 atoms, 192 k-points) to 20 s (28 atoms, 64 k-points, light settings) on 16 vCPUs (AMD EPYC), summing to 71 s.", "r²SCAN+U search for the lowest filling of the orbitals, 2 runs (3×3×3 k-mesh, spin-polarised, light settings): 15 s (7 atoms) and 17 s (14 atoms) on 4 vCPUs (AMD EPYC).", "r²SCAN+U relaxation (7 atoms, 384 k-points, spin-polarised, 7 steps): 17 s on 16 vCPUs (AMD EPYC).", "r²SCAN+U single point with band energies, 3 runs (14 atoms, 192 k-points, spin-polarised): from 14 s (bands at 28 k-points) to 39 s (bands at 113 k-points) on 16 vCPUs (AMD EPYC), summing to 70 s.", "Together these used 59 vCPU-minutes."]}}